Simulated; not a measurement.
{"formula": "CrPd5Se", "space_group": "P4/mmm", "property": "plasma frequency and Fermi velocity", "method": {"name": "r²SCAN", "program": "The DFT code and BoltzTraP2 26.3.1", "known_error": "In our tests on 28 metals, its plasma frequencies missed the measured ones by 13% in the median and were mostly too high, most of all in the magnets Fe and FeSn, at 1.7 and 2.6 times the measured."}, "notes": ["BoltzTraP2 interpolated the bands from 12054 irreducible k-points. The sums over the Fermi surface are at 300 K, without spin–orbit coupling. The plasma frequency is Drude's, unscreened. All electrons are taken to have one mean free path λ, which isn't calculated. Correlations that make electrons heavier are left out.", "These are the figures of the magnetic order that is given, and can change much with that order.", "The remaining notes are on the crystal's structure and ground state.", "r²SCAN can give a metal moments that are too large, or that the real one lacks, and can choose the wrong order."], "structure": {"cell": {"a": 3.96, "c": 7.102}, "sites": [["Cr", "1a", 0, 0, 0], ["Pd", "1c", 0.5, 0.5, 0], ["Pd", "4i", 0, 0.5, 0.2733], ["Se", "1d", 0.5, 0.5, 0.5]], "relaxed_in": "r²SCAN", "starting_structure": "a calculated one from the Alexandria database"}, "values": {"plasma_frequency_eV": 3.19, "rms_fermi_velocity_1e5_m_per_s": 2.75, "resistivity_times_mean_free_path_1e-16_ohm_m2": 14.9, "lowest_plasma_frequency_eV": 2.99, "highest_plasma_frequency_eV": 3.56, "resistivity_times_mean_free_path_along_best_axis_1e-16_ohm_m2": 13.6, "resistivity_times_mean_free_path_along_worst_axis_1e-16_ohm_m2": 15.6}, "ground_state": {"method": "r²SCAN", "program": "dft", "energy_above_hull_meV_per_atom": 45, "magnetic_order": "antiferromagnetic"}, "notes_on_the_results": {"notes": ["The plasma frequency is 2.99 eV in the ab plane and 3.56 along c, with a root mean square of 3.19. On their own k-mesh, these sums have 0.82 states per eV and atom at the Fermi level.", "The resistivity times λ is 15.6 × 10⁻¹⁶ Ω m² in the ab plane and 13.6 along c, with a harmonic mean of 14.9."]}, "run_times": {"this_property": ["r²SCAN single point with band energies, 61 runs (14 atoms, 392 k-points, spin-polarised): from 28 s (bands at 46 k-points) to 79 s (bands at 320 k-points) on 16 vCPUs (AMD EPYC), summing to 52 min.", "BoltzTraP2, band interpolation and Boltzmann transport, 5 runs (14 atoms, 22 bands): from 8 s (46 irreducible k-points) to 38 s (1,635 irreducible k-points) on 4 vCPUs (AMD EPYC), summing to 79 s.", "BoltzTraP2, band interpolation and Boltzmann transport, 2 runs (14 atoms, 22 bands): 3.4 min (4,350 irreducible k-points) and 14 min (12,054 irreducible k-points) on 32 vCPUs.", "Together these used 23 vCPU-hours."]}}